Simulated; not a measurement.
{"formula": "RbLuO2", "space_group": "R-3m", "property": "point defect", "of": {"defect": "Ce on Lu's site"}, "method": {"name": "HSE06 supercell at one k-point, with the atoms held where r²SCAN left them after a search in PBEsol, and corrected for its size", "program": "VASP 6.6.1, with our DFT code for the band gap and the permittivities, and pydefect 0.10.1 for the correction", "known_error": "Levels of a 4f shell weren't checked against measurement, but in r²SCAN Eu's lay 1.1 and 2.9 eV nearer the valence band, in two crystals, than an empirical model of spectra puts them."}, "notes": ["Charges from +1 to −3 were calculated, in a supercell of 48 atoms whose images lie 9.6 Å apart. There, at one mean-value k-point, away from Γ, VASP relaxed 18 defect structures with PBEsol, and then, with r²SCAN, the best at each charge that the defect held. A relaxation stops, often at its first step in the second functional, once it is predicted to gain under 4 meV more in the first or 8 meV in the second, and that gain is counted. One that runs out of steps may have up to 50 meV left. The size correction (after Kumagai and Oba) uses a static permittivity of 9.8 to 16.7 by axis.", "VASP then ran HSE06 on four of the defect's structures and on the perfect cell, with the atoms held. Those are the states that were stable in r²SCAN or might become so, with any other spin that lay lowest in PBEsol but that neither of the two could hold, and the hybrid hasn't tested any other charge. The valence-band top is the perfect cell's highest level, moved by r²SCAN's step from its k-point to the true top, and the gap of 5.0 eV is HSE06's by our DFT code.", "Where Ce has a partly filled d or f shell, its levels are less sure, since its structures and spins come from semilocal functionals, and a hybrid too can misplace such a shell. Spin–orbit coupling is left out, though it is strong in the f shell of Ce.", "Only the nearest neighbours are listed, so longer bonds may be left out.", "The remaining notes are on the crystal's structure and ground state.", "The gap in r²SCAN is typically 20 to 30% too narrow, by our tests."], "caution": "Some of these results are doubtful; see the notes after them.", "values": {"host_band_gap_eV": 5.02, "stable_charges": [1, 0], "transition_levels": [{"charges": "+1/0", "above_valence_band_eV": 3.01, "below_conduction_band_eV": 2.01}]}, "structure": {"cell": {"a": 3.4, "c": 19.464}, "sites": [["Rb", "3a", 0, 0, 0], ["Lu", "3b", 0, 0, 0.5], ["O", "6c", 0, 0, 0.2246]], "relaxed_in": "r²SCAN", "starting_structure": "a measured one from the Crystallography Open Database"}, "ground_state": {"method": "r²SCAN", "program": "our DFT code", "energy_above_hull_meV_per_atom": 0, "magnetic_order": "none"}, "notes_on_the_results": {"notes": ["As the Fermi level rises through the gap, the defect's charge goes from +1 to 0. (+1/0) lies 3.01 eV above the valence-band top and 2.01 eV below the conduction-band bottom. No negative state was found to be stable in the gap (though the crossing (0/−1) lies only 0.20 eV inside the conduction band).", "Counting from the valence-band top, the study from r²SCAN's energies, in the same gap, has (+1/0) at 3.34 eV.", "At a charge of +1, it has 6 O at 2.27 Å, where Lu had 6 O at 2.26 Å. At a charge of 0, with one unpaired electron and 96% of the atoms' spin on one Ce, it has 6 O at 2.37 Å, where Lu had 6 O at 2.26 Å.", "In HSE06 some of the charge is in a band at a charge of −3, so that state is left out.", "HSE06 often makes so wide a gap too narrow, by a few tenths of an eV or, in the widest, by over 2 eV, so levels may lie further from one edge or both than is given, and one just inside the true gap may be missed.", "Another form of this crystal is 2 meV per atom lower, so this one may be unstable to a distortion that this supercell can't hold."]}, "run_times": {"this_property": ["Our DFT code, r²SCAN single point (4 atoms, 196 k-points): 6 s on 4 vCPUs (Intel Xeon).", "Our DFT code, HSE06 single point with band energies (4 atoms, 100 k-points, bands at 1 k-point): 11 s on 16 vCPUs (Intel Xeon).", "Our DFT code, r²SCAN single point with band energies (4 atoms, 432 k-points, bands at 4 k-points): 5 s on 4 vCPUs (Intel Xeon).", "Our DFT code, r²SCAN DFPT Γ-point phonons, permittivity and Born charges with their ground state (4 atoms, 196 k-points, further k-points of its own for the field's response): 21 s on 4 vCPUs (AMD EPYC).", "pydefect, finite-size charge corrections, 24 runs: 1 to 3 s each on 4 vCPUs, summing to 49 s.", "Its runs, timed or not, include those on the perfect crystal, and the semilocal search for the defect's structures."]}}